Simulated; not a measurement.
{"formula": "VWCoIr", "space_group": "Pmmm", "property": "optical response and colour of a metal", "method": {"name": "r²SCAN", "program": "dft", "known_error": "In our tests on 21 metals, its reflectance near 633 nm missed the measured one by 4 percentage points in the median, but by 19 to 28 in copper, TiN and AuAl₂, and in an earlier test by 38 in VN."}, "notes": ["The spectrum is that of independent particles, without local fields or spin–orbit coupling. The free electrons' damping isn't calculated, but taken as 0.1 eV. The transitions between bands are smeared by 0.1 eV, and their lifetimes, which would smooth peaks and dips, are left out.", "A reflectance is a flat surface's at normal incidence, and the colour is that of its mirror reflection in daylight. They and ε are means over polarisations. The film is free-standing and has that mean ε, and the sunlight is AM1.5G. The sphere is far smaller than the wavelength, and a value for a range is a mean over photon energy.", "These are the figures of the magnetic order that is given, and can change much with that order. The plasma energy and colour can be far off if the moments are false.", "The lowest plasmon is taken as the first energy at which ε₁ rises through zero with an ε₂ under 2, or under 5 if that zero is sharp.", "The remaining notes are on the crystal's structure and ground state.", "r²SCAN puts the magnetic metals Cr, Fe and Co too low in energy beside many of their compounds, so one that has been made can seem unstable, most of all where that element is among its competing phases.", "r²SCAN can give a metal moments that are too large, or that the real one lacks, and can choose the wrong order."], "values": {"unscreened_plasma_energy_of_free_electrons_eV": 5.84, "least_unscreened_plasma_energy_over_polarisations_eV": 4.09, "polarisation_of_plasmon_and_onset": "along a", "lowest_plasmon_eV": null, "interband_onset_eV": null, "reflectance_percent": {"450 nm": 62, "550 nm": 63, "633 nm": 63, "650 nm": 63}, "permittivity_at_633_nm": {"ε1": 1.8, "ε2": 39}, "interband_ε2": {"0.5 eV": 51, "0.75 eV": 35, "1 eV": 32, "1.25 eV": 38, "1.5 eV": 40, "2 eV": 38, "3 eV": 24, "5 eV": 12}, "colour_CIELAB": {"L*": 83, "a*": -1, "b*": 1, "C*": 1}, "sunlight_absorbed_by_an_opaque_piece_percent": 35, "daylight_through_a_10_nm_film_percent": 11, "width_of_hyperbolic_range_eV": 0.0, "absorption_of_a_small_sphere_in_water_um2_per_um3": {"400 to 700 nm": 8.5, "700 to 1350 nm": 3.4}, "mean_interband_ε2_from_800_to_2500_nm": 37}, "structure": {"cell": {"a": 3.716, "b": 3.739, "c": 3.844}, "sites": [["V", "1a", 0, 0, 0], ["W", "1d", 0.5, 0, 0.5], ["Co", "1g", 0, 0.5, 0.5], ["Ir", "1f", 0.5, 0.5, 0]], "relaxed_in": "r²SCAN", "starting_structure": "a calculated one from the Alexandria database"}, "ground_state": {"method": "r²SCAN", "program": "dft", "energy_above_hull_meV_per_atom": 117, "magnetic_order": "antiferromagnetic"}, "notes_on_the_results": {"notes": ["The free electrons' plasma energy is 5.84 eV (6.6 along a, 4.1 along b and 6.5 along c). The plasmon is given for light polarised along a, where the crystal conducts best. That polarisation's ε₁ first rises through zero at 1.11 eV, but with an ε₂ of 31 that is too damped to count as a plasmon. That polarisation has no plasmon up to 24 eV.", "Up to 8 eV, the mean ε₂ of the transitions between bands has a local peak of 41 at 1.8 eV. For light polarised along a, the ε₂ of the transitions between bands is already over 1 at 0.3 eV, the lowest energy that is looked at, so no onset is given.", "At 633 nm, by axis, ε is 2.2 + 39i along a, 4.6 + 34i along b and −1.4 + 45i along c. Depending on the polarisation, it reflects 63% along a, 60% along b and 66% along c, a contrast of 6 points.", "The absorption of a small sphere of it in water has no strong, clear peak between 0.5 and 5 eV, but rises to 39 μm² per μm³ by 5 eV. The sphere's plasmon needs ε₁ near −3.5 and a small ε₂.", "From 1.93 eV to 2.50 eV, ε₁ is negative for one polarisation and positive for another, and that is the widest of several such stretches. But to count as hyperbolic it has to be larger in size than ε₂ in both, and no such range is 0.05 eV wide. Within that stretch it comes nearest at 2.18 eV, where ε is 0.71 + 38i along a, 2.8 + 34i along b and −2.9 + 38i along c."]}, "run_times": {"this_property": ["r²SCAN single point with independent-particle optics (8 atoms, 800 k-points, 400-point k-mesh for the optics, 138 bands, k·p interpolation between the k-points, spin-polarised): 76 s on 16 vCPUs (AMD EPYC)."]}}